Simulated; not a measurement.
{"formula": "Na2CdSnS4", "space_group": "I-4", "property": "relaxed structure and ground state", "method": {"name": "optB88-vdW", "program": "VASP 6.6.1", "in_general": "The crystal is relaxed with density functional theory in VASP, a plane-wave PAW code, using optB88-vdW, a nonlocal van der Waals functional, with spin. DFT starts from a learned potential's guess (PET-MAD or PET-OMat) where that lies near the starting structure, and from the starting structure too where the guess goes far. A few collinear magnetic orders are tried wherever a moment survives, and the relaxation keeps the starting symmetry unless such an order lowers it. All this is at 0 K, for perfectly ordered crystals, without zero-point energy, spin–orbit coupling or a Hubbard U. VASP gives the energies, forces and stresses, and our own optimiser moves the atoms and the cell, with the stress corrected for the finite cutoff."}, "values": {"volume_Å3_per_atom": 26.8, "density_g_per_cm3": 3.14, "formation_energy_eV_per_atom": -0.862, "band_gap_eV": 1.8, "least_direct_gap_eV": 1.8, "magnetic_order": "none"}, "structure": {"cell": {"a": 6.473, "c": 10.233}, "sites": [["Na", "2a", 0, 0, 0], ["Na", "2c", 0, 0.5, 0.25], ["Cd", "2b", 0, 0, 0.5], ["Sn", "2d", 0, 0.5, 0.75], ["S", "8g", 0.2154, 0.2639, 0.6257]], "relaxed_in": "optB88-vdW", "starting_structure": "a calculated one from the Materials Project", "before_relaxation": {"space_group": "C2", "cell": {"a": 9.004, "b": 10.498, "c": 6.467, "beta": 133.8}, "sites": [["Na", "2a", 0, 0, 0], ["Na", "2b", 0, 0.2537, 0.5], ["Cd", "2a", 0, 0.4873, 0], ["Sn", "2b", 0, 0.7374, 0.5], ["S", "4c", 0.2115, 0.6117, 0.4719], ["S", "4c", 0.2296, 0.8597, 0.9403]]}}, "notes_on_the_results": {"notes": ["Relaxed Na₂CdSnS₄: space group I-4, 8 atoms in the primitive cell, 26.80 Å³ per atom, 3.14 g/cm³", "The crystal began in space group C2 with 8 atoms in the primitive cell, and ended within 0.03 Å of this higher symmetry.", "Neighbours: Na1 has 4 S at 2.72 Å [NaS₄ tetrahedron, angles 103 to 123°]. Na2 has 4 S at 2.82 Å [NaS₄ tetrahedron, angles 102 to 126°]. Cd has 4 S at 2.55 Å [CdS₄ tetrahedron, angles 105 to 119°]. Sn has 4 S at 2.43 Å [SnS₄ tetrahedron, angles 106 to 117°]. S has 1 Sn at 2.43 Å, 1 Cd at 2.55 Å and 2 Na at 2.72 and 2.82 Å.", "Formation energy: −0.862 eV per atom, from bcc Na (space group Im-3m), hcp Cd (space group P6_3/mmc), grey Sn (space group Fd-3m) and orthorhombic S₈ (space group Fddd).", "Magnetism: no moments survive from a start with parallel spins.", "Band gap (optB88-vdW): 1.80 eV, direct, at Γ."]}, "run_times": {"this_calculation": ["VASP, optB88-vdW single point (8 atoms, 3×3×3 k-mesh, spin-polarised, light settings): 42 s on 16 vCPUs (Intel Xeon).", "The learned potential PET-OMat, finite-difference Hessian to precondition DFT's relaxation, 3 runs (8 atoms): 9 to 10 s each on 4 vCPUs (AMD EPYC), summing to 29 s.", "VASP, optB88-vdW relaxation, 3 runs (8 atoms): from 74 s (3×3×3 k-mesh, 3 steps) to 3.2 min (5×5×5 k-mesh, 3 steps) on 16 vCPUs, summing to 6.9 min.", "VASP, optB88-vdW single point with band energies (8 atoms, 48 k-points, bands at 114 k-points): 1.7 min on 16 vCPUs (AMD EPYC).", "Together these used 2.5 vCPU-hours."]}}